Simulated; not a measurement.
{"formula": "NiAlCrO4", "space_group": "P4_1", "property": "refractive index and optical absorption", "method": {"name": "r²SCAN+U by independent particles, moved to HSE06's gap, without excitons, local fields, phonons or spin–orbit coupling", "program": "dft", "known_error": "We have no test on magnets, and in our tests on 54 other crystals with direct gaps over 1.2 eV, it missed the refractive index measured below the gap by 3% on average."}, "notes": ["In a magnet one shift for all transitions is crude, and those within an ion's own shell, which colour many such crystals, are missing.", "The onsets share the error of HSE06's gap. In our tests on 44 magnetic insulators of 3d metals, HSE06 missed the measured gap, mostly an edge of absorption, by 0.7 eV on average, and was usually too wide.", "The remaining notes are on the crystal's structure and ground state.", "In our tests on oxides, the gap in r²SCAN with a U missed measured ones by 0.5 eV on average, and was about as often too wide as too narrow.", "r²SCAN+U can choose the wrong magnetic order, or give one to a crystal that really has none.", "With a U, an order of the d orbitals can distort a crystal far more than it really does."], "values": {"refractive_index_at_long_wavelengths": 1.97, "electronic_permittivity": 3.89, "refractive_index_at_589_nm": 2.02, "birefringence_at_long_wavelengths": 0.004, "birefringence_at_589_nm": 0.006, "abbe_number": 30, "onset_of_direct_absorption_at_1_per_μm_eV": 4.01, "onset_above_band_gap_eV": 0.09, "onset_of_direct_absorption_at_10_per_μm_eV": 4.34, "direct_absorption_at_589_nm_per_μm": 0, "efficiency_of_an_ideal_solar_cell_0.5_μm_thick_by_direct_absorption_percent": 0.0}, "structure": {"cell": {"a": 5.771, "c": 8.297}, "sites": [["Ni", "4a", 0.2389, 0.2565, 0], ["Al", "4a", 0.2579, 0.5101, 0.3772], ["Cr", "4a", 0.0104, 0.7411, 0.1193], ["O", "4a", 0.0277, 0.2689, 0.3805], ["O", "4a", 0.035, 0.7528, 0.3581], ["O", "4a", 0.2487, 0.4871, 0.6084], ["O", "4a", 0.2729, 0.5197, 0.1481]], "relaxed_in": "r²SCAN+U (U = 2.4 eV on Ni and 1 eV on Cr)", "starting_structure": "a calculated one from the Open Quantum Materials Database"}, "ground_state": {"method": "r²SCAN+U", "program": "dft", "energy_above_hull_meV_per_atom": 35, "magnetic_order": "ferrimagnetic"}, "notes_on_the_results": {"notes": ["Every transition is moved up by 1.25 eV, which makes the least direct gap 3.98 eV, as in HSE06. The band gap in HSE06 is 3.92 eV, and without phonons nothing is absorbed between the two.", "The transition across r²SCAN+U's least direct gap, at M, is weak: its Kane energy 2|p|²/m is 0.05 eV, as a mean over polarisations (0.03 across c and 0.11 along c). Several states lie at each end, and the Kane energy is summed over those at one end. The first transition at that point whose mean Kane energy is 1 eV or more lies 2.74 eV higher.", "The polarisations' onsets lie close together: their spread, from where one reaches 1 per μm to where all do, is 0.03 eV.", "Up to 11 eV, the mean ε₂, smoothed by 0.1 eV, has peaks of 1.2 at 4.5 eV, 2.0 at 5.6 eV and 5.5 at 7.8 eV.", "The remaining notes are on the crystal's structure and ground state.", "The crystal's relaxation began in space group P4_122 with 28 atoms in the primitive cell, and didn't keep that symmetry."]}, "run_times": {"this_property": ["HSE06 single point with band energies (28 atoms, 32 k-points, bands at 1 k-point, spin-polarised): 99 s on 16 vCPUs (AMD EPYC).", "r²SCAN+U single point with independent-particle optics (28 atoms, 150 k-points, 75-point k-mesh for the optics, 228 bands, k·p interpolation between the k-points, spin-polarised): 96 s on 16 vCPUs (AMD EPYC).", "r²SCAN+U single point with independent-particle optics (28 atoms, 150 k-points, 1 k-point for the optics, 80 empty bands, spin-polarised): 1.9 min on 16 vCPUs (AMD EPYC).", "Together these used 82 vCPU-minutes."]}}